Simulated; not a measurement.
{"material": "amorphous SiO₂/largely crystalline HfO₂ with an oxide layer of 50% Ce and 50% Yb, at 3.6×10¹⁴ cations/cm²", "family": "thinner and thicker dipole layers between amorphous silica and largely crystalline hafnia", "design": {"dopant": "Ce", "codopant": "Yb", "share": 50, "cations": 4}, "added_cations_1e14_per_cm2": {"Ce": 1.81, "Yb": 1.81}, "method": "Learned potentials made this structure. NEP89 quenched the two films, and PET-MAD relaxed them, and then, with every mass set to 25 u, melted the middle of the stack at 5000 K, held it at 3200 K for 4.5 ps, cooled it to 1400 K in 9 ps and then to 100 K, and relaxed it. r²SCAN in VASP at 420 eV (PAW, Γ point, dipole correction) then relaxed it for up to 12 steps, towards 0.12 eV/Å. Atoms tagged 0 stayed where the potentials put them, and those tagged 2 moved as one body. A threshold shift is the vacuum step of a blank, which is the same stack with a layer of HfO₂, less this stack's. The learned potential is poor for open 4f shells, so it melted Lu in place of Yb, and only the DFT relaxation tells the two apart. There Yb is trivalent, with its 4f electrons held in the core, so their levels are left out of the gap. Our DFT code has no PAW file of Eu, Gd or Yb with 4f in the core, so VASP calculated these cells. The undoped ones are our DFT code's. The blank's layer has as many cations as this one. What HSE06 adds to the blank is taken from a blank with eight. No cell was tested for whether bonds still join the silica to the hafnia.", "check_against_measurements": "At this dose the method failed its check. With La, Al and Y, mean shifts from the blank were 0.165 V off, where predicting no shift gives 0.166, though the three came out in the measured order. From the stack with no layer, which wasn't the check's zero, they were 0.05 V off. The measured values were interpolated or scaled from other doses, and the other elements and quantities are unchecked at this one. No measured shift was compared for Ce. No measured shift was compared for Yb.", "limits": "There is no silicon channel, gate metal or fixed charge, and the layer was put at the interface by hand. The potentials have no explicit long-range electrostatics. PET-MAD's energies favour large dipoles more than r²SCAN's do, so it probably exaggerates differences between layers. The slab's free faces can set its gap. The melt's height is fixed by an assumed volume for each oxide, which the added thickness mostly repeats.", "note": "This is one small glass. Its step scatters from glass to glass by 0.6 to 1.2 V, depending on the layer, so only the mean of many is a prediction. A state's shares are of its weight inside VASP's PAW spheres, and another division would give other shares.", "zero_of_the_shifts": "The blank only adds HfO₂ to HfO₂, which should shift nothing, yet its vacuum step lies 0.21 ± 0.05 V from that of the stack with no layer, for an unknown cause. So the zero of these shifts is unsure by about that much, and those from the blank were mostly more negative than the measured ones.", "threshold_shift_of_all_cells_V": {"mean": -0.228, "standard_error": 0.074, "cells": 122, "mean_from_the_stack_with_no_layer": -0.015}, "r2SCAN": {"vacuum_step_hafnia_less_silica_eV": -2.76, "slab_gap_eV": 0.852, "highest_filled_state_shares": {"O": 0.97, "Si": 0.02, "Hf": 0.0, "Ce": 0.0, "Yb": 0.0}, "lowest_empty_state_shares": {"O": 0.02, "Si": 0.0, "Hf": 0.0, "Ce": 0.98, "Yb": 0.0}, "threshold_shift_V": 2.083, "largest_force_left_eV_per_angstrom": 0.096, "dopants": {"Ce": {"effective_coordination_number": 4.45, "oxygen_bond_angstrom": 2.213, "share_of_its_oxygens_on_Si": 0.33, "share_of_its_oxygens_on_Hf": 0.67}, "Yb": {"effective_coordination_number": 5.0, "oxygen_bond_angstrom": 2.18, "share_of_its_oxygens_on_Si": 0.4, "share_of_its_oxygens_on_Hf": 0.6}}, "Si_O_Si_bridges": 43, "oxygens_on_one_Si": 10, "O_O_bonds": 0}, "structure_from_the_learned_potentials": {"cell_angstrom": [10.5, 10.5, 28.0], "elements": "O Si O Si O O O O O O Si O Si O O O O Si O Si O O O Si O O Si O O O O Si Si Si O O Si O Si O O O O O O O Si Si Si O Si O Si Si O Si O O O O Si O Si Si O O O O O O Si O O Hf O O O O O O O Hf O O Hf O O Hf Hf Hf Hf O O O O O Hf O O O O O Hf O Hf Hf Hf O Hf O Hf Hf O O O Hf O Hf Hf O O O O Hf O O O O O O Hf O O Hf O O Hf O O Hf Hf O O O O O O O Ce O O Yb O Ce Yb", "tags": "10001100010110110101101110011001111100011100111000100111100001000000010011211212221112221112221121211221212112211211211221221222211222112112221111111111111", "positions_angstrom": [[0.988, 3.562, 10.107], [8.499, 0.38, 6.559], [6.005, 5.307, 8.151], [9.253, 5.872, 7.094], [5.889, 4.299, 12.417], [7.276, 4.49, 9.807], [2.183, 1.842, 8.34], [8.112, 10.235, 8.002], [0.698, 2.908, 6.419], [6.222, 9.038, 9.505], [9.8, 2.844, 7.267], [9.346, 4.757, 14.23], [1.003, 2.071, 9.465], [5.594, 0.103, 7.533], [0.372, 9.488, 12.376], [9.313, 0.767, 11.062], [1.512, 9.627, 8.008], [6.572, 8.487, 11.011], [10.091, 1.973, 8.603], [8.217, 5.934, 9.807], [4.654, 3.726, 10.157], [7.318, 10.379, 5.547], [6.863, 1.036, 9.878], [4.476, 4.508, 11.595], [7.486, 2.004, 12.303], [7.854, 5.862, 6.262], [1.434, 7.113, 6.245], [5.324, 8.36, 11.99], [2.91, 8.195, 9.941], [1.994, 0.681, 5.979], [9.397, 4.352, 7.633], [0.537, 8.531, 13.682], [0.196, 0.524, 11.855], [0.552, 4.908, 10.897], [0.047, 7.014, 13.444], [2.438, 8.012, 17.365], [5.011, 2.874, 6.344], [5.503, 6.865, 6.044], [4.252, 7.87, 6.052], [7.458, 7.111, 10.668], [3.32, 3.8, 12.446], [1.236, 1.006, 10.678], [9.069, 6.907, 8.358], [4.816, 9.271, 5.336], [9.547, 5.401, 10.572], [2.5, 7.676, 12.48], [6.455, 2.962, 13.161], [2.5, 8.381, 8.4], [2.096, 2.129, 6.735], [8.59, 2.023, 6.537], [2.788, 6.999, 11.069], [5.71, 4.23, 5.763], [5.738, 3.947, 9.028], [0.269, 5.452, 13.823], [9.554, 5.419, 16.849], [7.721, 0.764, 11.254], [0.7, 4.624, 12.496], [1.685, 7.072, 7.864], [0.053, 6.23, 6.126], [9.991, 10.393, 6.253], [1.025, 9.971, 6.478], [4.112, 6.025, 11.185], [6.66, 10.376, 8.714], [6.28, 5.552, 6.55], [3.852, 8.416, 7.519], [5.303, 1.534, 5.462], [3.381, 3.003, 6.31], [5.571, 2.79, 7.889], [1.128, 8.597, 5.65], [10.141, 0.299, 16.773], [5.718, 0.02, 5.91], [2.946, 6.941, 5.559], [7.895, 0.236, 15.209], [8.378, 8.922, 16.23], [6.314, 9.267, 20.844], [6.289, 5.154, 16.852], [2.978, 0.507, 13.135], [6.311, 4.02, 20.846], [1.242, 5.257, 15.094], [8.064, 3.694, 22.656], [8.063, 8.946, 22.657], [4.561, 5.135, 21.139], [1.856, 8.828, 14.645], [1.248, 2.68, 18.295], [9.964, 1.412, 18.429], [9.812, 9.268, 20.841], [1.07, 1.252, 22.604], [8.062, 10.383, 21.131], [0.819, 4.137, 16.751], [2.71, 1.335, 18.549], [7.978, 5.279, 15.549], [9.815, 1.294, 20.65], [4.564, 1.252, 22.603], [2.81, 4.021, 20.846], [9.482, 2.837, 17.04], [7.795, 7.737, 18.013], [4.564, 10.382, 21.132], [4.423, 2.453, 18.688], [1.06, 3.692, 22.664], [9.999, 9.078, 14.901], [4.772, 7.541, 18.071], [6.313, 6.545, 20.654], [2.812, 7.798, 22.236], [8.076, 5.36, 19.089], [2.812, 2.545, 22.231], [4.766, 3.71, 17.19], [9.813, 2.548, 22.232], [6.389, 2.311, 17.071], [1.087, 9.315, 16.465], [1.058, 8.945, 22.658], [1.062, 5.133, 21.139], [9.596, 6.612, 18.483], [4.035, 2.526, 15.811], [2.815, 1.298, 20.644], [8.148, 0.522, 18.959], [2.944, 6.345, 18.418], [4.558, 3.692, 22.66], [6.378, 6.389, 18.509], [4.289, 9.252, 17.143], [9.816, 4.017, 20.845], [8.055, 1.255, 22.601], [10.122, 8.216, 17.357], [1.069, 6.505, 22.608], [1.061, 10.384, 21.131], [4.7, 9.546, 15.22], [2.817, 6.548, 20.652], [2.811, 9.273, 20.849], [9.812, 6.544, 20.654], [8.064, 6.504, 22.609], [0.983, 5.688, 18.805], [6.224, 1.036, 18.535], [6.311, 1.295, 20.645], [4.564, 8.942, 22.657], [6.313, 7.796, 22.236], [2.696, 0.101, 16.923], [0.995, 2.631, 15.436], [9.813, 7.8, 22.233], [4.635, 5.213, 19.018], [4.44, 10.417, 18.961], [6.31, 2.547, 22.229], [8.064, 5.134, 21.136], [4.563, 6.502, 22.613], [1.046, 0.146, 19.042], [2.892, 4.779, 17.164], [7.801, 7.24, 15.349], [5.264, 1.931, 13.529], [0.251, 1.467, 13.191], [1.58, 6.074, 10.519], [2.745, 2.309, 13.822], [6.248, 10.029, 17.183], [7.423, 9.733, 11.718], [5.86, 1.002, 15.342], [7.217, 3.383, 14.568], [9.477, 1.805, 14.989], [3.828, 9.09, 13.276]]}, "structure_after_r2SCAN": {"cell_angstrom": [10.5, 10.5, 28.0], "elements": "O Si O Si O O O O O O Si O Si O O O O Si O Si O O O Si O O Si O O O O Si Si Si O O Si O Si O O O O O O O Si Si Si O Si O Si Si O Si O O O O Si O Si Si O O O O O O Si O O Hf O O O O O O O Hf O O Hf O O Hf Hf Hf Hf O O O O O Hf O O O O O Hf O Hf Hf Hf O Hf O Hf Hf O O O Hf O Hf Hf O O O O Hf O O O O O O Hf O O Hf O O Hf O O Hf Hf O O O O O O O Ce O O Yb O Ce Yb", "tags": "10001100010110110101101110011001111100011100111000100111100001000000010011211212221112221112221121211221212112211211211221221222211222112112221111111111111", "positions_angstrom": [[0.988, 3.496, 10.135], [8.499, 0.38, 6.559], [6.005, 5.307, 8.151], [9.253, 5.872, 7.094], [5.876, 4.293, 12.362], [7.258, 4.48, 9.811], [2.183, 1.842, 8.34], [8.112, 10.235, 8.002], [0.698, 2.908, 6.419], [6.234, 9.032, 9.503], [9.8, 2.844, 7.267], [9.114, 4.759, 14.038], [1.0, 2.04, 9.44], [5.594, 0.103, 7.533], [0.276, 9.395, 12.199], [9.266, 0.706, 10.911], [1.512, 9.627, 8.008], [6.556, 8.464, 11.003], [10.091, 1.973, 8.603], [8.209, 5.928, 9.792], [4.641, 3.675, 10.139], [7.318, 10.379, 5.547], [6.807, 1.041, 9.875], [4.465, 4.519, 11.532], [7.537, 1.978, 12.285], [7.854, 5.862, 6.262], [1.434, 7.113, 6.245], [5.282, 8.352, 11.96], [2.877, 8.183, 9.95], [1.994, 0.681, 5.979], [9.397, 4.352, 7.633], [0.309, 8.479, 13.534], [0.122, 0.441, 11.726], [0.53, 4.857, 10.862], [-0.144, 6.973, 13.212], [2.112, 7.993, 17.214], [5.011, 2.874, 6.344], [5.503, 6.865, 6.044], [4.252, 7.87, 6.052], [7.458, 7.098, 10.68], [3.289, 3.907, 12.423], [1.221, 0.953, 10.638], [9.069, 6.907, 8.358], [4.816, 9.271, 5.336], [9.539, 5.37, 10.543], [2.467, 7.501, 12.445], [6.383, 2.899, 13.033], [2.5, 8.381, 8.4], [2.096, 2.129, 6.735], [8.59, 2.023, 6.537], [2.78, 6.92, 10.998], [5.71, 4.23, 5.763], [5.738, 3.947, 9.028], [0.058, 5.445, 13.702], [9.23, 5.386, 16.649], [7.693, 0.733, 11.21], [0.633, 4.549, 12.474], [1.685, 7.072, 7.864], [0.053, 6.23, 6.126], [9.991, 10.393, 6.253], [1.025, 9.971, 6.478], [4.152, 6.019, 11.04], [6.66, 10.376, 8.714], [6.28, 5.552, 6.55], [3.852, 8.416, 7.519], [5.303, 1.534, 5.462], [3.381, 3.003, 6.31], [5.571, 2.79, 7.889], [1.128, 8.597, 5.65], [9.924, 0.325, 16.509], [5.718, 0.02, 5.91], [2.946, 6.941, 5.559], [7.616, 0.177, 15.05], [8.078, 8.836, 15.963], [6.001, 9.227, 20.58], [5.996, 5.101, 16.598], [2.799, 0.508, 13.014], [5.998, 3.98, 20.581], [0.942, 5.359, 15.044], [7.751, 3.654, 22.392], [7.751, 8.905, 22.393], [4.249, 5.094, 20.875], [1.612, 8.795, 14.501], [0.932, 2.619, 18.079], [9.666, 1.369, 18.181], [9.499, 9.228, 20.576], [0.757, 1.212, 22.34], [7.749, 10.343, 20.867], [0.514, 4.139, 16.591], [2.398, 1.288, 18.307], [7.707, 5.229, 15.323], [9.503, 1.254, 20.386], [4.251, 1.212, 22.339], [2.497, 3.981, 20.582], [9.17, 2.802, 16.828], [7.469, 7.66, 17.737], [4.251, 10.342, 20.868], [4.094, 2.391, 18.404], [0.748, 3.652, 22.4], [9.726, 9.003, 14.702], [4.453, 7.447, 17.778], [6.0, 6.504, 20.39], [2.499, 7.758, 21.971], [7.761, 5.329, 18.849], [2.499, 2.505, 21.967], [4.48, 3.652, 16.928], [9.5, 2.508, 21.968], [6.082, 2.249, 16.844], [0.795, 9.281, 16.287], [0.745, 8.905, 22.394], [0.75, 5.092, 20.874], [9.273, 6.591, 18.238], [3.786, 2.511, 15.514], [2.502, 1.258, 20.379], [7.848, 0.474, 18.706], [2.646, 6.288, 18.173], [4.246, 3.652, 22.395], [6.066, 6.32, 18.246], [3.977, 9.195, 16.943], [9.503, 3.977, 20.581], [7.743, 1.215, 22.337], [9.784, 8.217, 17.151], [0.756, 6.464, 22.343], [0.748, 10.344, 20.866], [4.433, 9.49, 15.045], [2.504, 6.508, 20.387], [2.498, 9.232, 20.585], [9.499, 6.504, 20.39], [7.752, 6.464, 22.345], [0.668, 5.633, 18.554], [5.922, 0.979, 18.29], [5.998, 1.254, 20.381], [4.251, 8.902, 22.393], [6.001, 7.756, 21.972], [2.412, 0.068, 16.692], [0.701, 2.713, 15.215], [9.5, 7.76, 21.969], [4.342, 5.161, 18.78], [4.119, 10.364, 18.735], [5.998, 2.507, 21.965], [7.752, 5.094, 20.872], [4.25, 6.461, 22.349], [0.736, 0.084, 18.792], [2.605, 4.698, 16.966], [7.525, 7.18, 15.074], [5.182, 1.854, 13.27], [0.096, 1.346, 13.09], [1.59, 5.98, 10.453], [2.443, 2.347, 13.592], [5.916, 9.973, 16.993], [7.396, 9.721, 11.729], [5.56, 0.923, 15.12], [7.072, 3.296, 14.481], [9.202, 1.789, 14.784], [3.655, 9.062, 13.098]]}, "run_times": ["melt and quench of 2 cells with the learned potential PET-MAD, 64 runs (155 atoms): 1,972 to 4,486 s each on 4 vCPUs (AMD EPYC, Intel Xeon).", "r²SCAN relaxation in VASP, 128 runs (155 atoms): 1,279 to 12,850 s each on 16 vCPUs (AMD EPYC, Intel Xeon).", "HSE06 single point in VASP, 4 runs (155 atoms): 1,274 to 2,523 s each on 16 vCPUs (AMD EPYC, Intel Xeon)."]}